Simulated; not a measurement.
{"material": "amorphous SiO₂/largely crystalline HfO₂ with an oxide layer of 75% Al and 25% Y", "family": "dipole layers between amorphous silica and largely crystalline hafnia", "design": {"dopant": "Al", "codopant": "Y", "share": 25}, "added_cations_1e14_per_cm2": {"Al": 5.44, "Y": 1.81}, "method": "Learned potentials made this structure. NEP89 quenched the two films, and PET-MAD relaxed them, and then, with every mass set to 25 u, melted the middle of the stack at 5000 K, held it at 3200 K for 4.5 ps, cooled it to 1400 K in 9 ps and then to 100 K, and relaxed it. r²SCAN at 500 eV (PAW, Γ point, dipole correction) then relaxed it for up to 12 steps, towards 0.12 eV/Å. Atoms tagged 0 stayed where the potentials put them, and those tagged 2 moved as one body. The undoped stacks' and crystalline oxides' values were calculated beforehand in the DFT code, with the same PAW files. A threshold shift is the vacuum step of a blank, which is the same stack with a layer of HfO₂, less this stack's.", "check_against_measurements": "This method missed its check: for six elements, differences between mean shifts were 0.32 V off, where 0.25 was allowed and predicting no change gives 0.44. That supports a large change's direction, and not its size. The other quantities are unchecked. Measured with Al alone, in other stacks: +40 mV for each 10¹⁴/cm² (Suarez-Segovia et al., IEEE Electron Device Letters), and +0.12 V for 0.56 nm of its oxide (Zheng et al., IEEE Transactions on Electron Devices, 2022). Measured with Y alone, in other stacks: −0.14 V for 0.1 nm of its oxide, and −0.22 V for 0.7 nm (Zheng et al., IEEE Transactions on Electron Devices, 2022).", "limits": "There is no silicon channel, gate metal or fixed charge, and the layer was put at the interface by hand. The potentials have no explicit long-range electrostatics. PET-MAD's energies favour large dipoles more than r²SCAN's do, so it probably exaggerates differences between layers. The slab's free faces can set its gap. The melt's height is fixed by an assumed volume for each oxide, which the added thickness mostly repeats.", "note": "This is one small glass. Its step scatters from glass to glass by 0.6 to 1.2 V, depending on the layer, so only the mean of many is a prediction. A state's shares are as the DFT code divides it among the atoms, and another division would give other shares.", "zero_of_the_shifts": "The blank only adds HfO₂ to HfO₂, which should shift nothing, yet its vacuum step lies 0.26 ± 0.05 V from that of the stack with no layer, for an unknown cause. So the zero of these shifts is unsure by about that much, and those from the blank were mostly more negative than the measured ones. This layer's mean shift is negative from the blank and positive from the stack with no layer, so the calculation doesn't show which way it moves a threshold.", "threshold_shift_of_all_cells_V": {"mean": -0.074, "standard_error": 0.081, "cells": 128, "mean_from_the_stack_with_no_layer": 0.19}, "r2SCAN": {"vacuum_step_hafnia_less_silica_eV": -2.079, "slab_gap_eV": 4.28, "highest_filled_state_shares": {"Si": 0.0, "O": 0.95, "Hf": 0.05, "Al": 0.0, "Y": 0.0}, "lowest_empty_state_shares": {"Si": 0.0, "O": 0.4, "Hf": 0.6, "Al": 0.0, "Y": 0.0}, "threshold_shift_V": 0.246, "largest_force_left_eV_per_angstrom": 0.111, "dopants": {"Al": {"effective_coordination_number": 4.39, "oxygen_bond_angstrom": 1.811, "share_of_its_oxygens_on_Si": 0.48, "share_of_its_oxygens_on_Hf": 0.65}, "Y": {"effective_coordination_number": 4.98, "oxygen_bond_angstrom": 2.268, "share_of_its_oxygens_on_Si": 0.7, "share_of_its_oxygens_on_Hf": 0.3}}, "Si_O_Si_bridges": 39, "oxygens_on_one_Si": 18, "O_O_bonds": 0}, "structure_from_the_learned_potentials": {"cell_angstrom": [10.5, 10.5, 29.0], "elements": "Si O O O O Si O Si O O O O O O O O Si O O O O Si Si O Si Si Si Si O O O O O O O O O Si O O O Si Si O O O Si O Si Si Si Si O O Si O O O O O O O Si Si O O Si Si O Si O O Hf O O O Hf O O Hf O Hf Hf Hf O O O Hf Hf Hf O O O O O O O O O O O Hf O Hf Hf O O O Hf Hf O Hf O Hf O O O O O Hf Hf O O O O O Hf O O O O Hf Hf O Hf O O O O O O O Hf Hf Al O O O Al Al Al Al O O O O O O Al O O Y Y O", "tags": "11111001100110100000000001110111011111111100100110011011011010110000000121211111112121121212121212212222112111111121222221222111221221112222122211111111111111111111", "positions_angstrom": [[1.174, 10.479, 11.774], [5.285, 3.956, 11.328], [0.549, 1.078, 15.291], [2.811, 7.373, 11.618], [4.202, 0.122, 10.588], [8.188, 0.898, 6.962], [1.486, 5.811, 5.314], [4.122, 0.269, 12.205], [0.053, 7.17, 10.875], [5.612, 6.841, 7.31], [10.018, 4.666, 8.573], [7.082, 3.414, 13.361], [9.558, 4.267, 13.067], [2.063, 1.444, 7.934], [8.858, 9.145, 10.481], [3.98, 1.221, 5.985], [5.26, 0.381, 6.556], [0.76, 6.857, 7.629], [5.217, 0.581, 8.156], [10.128, 4.132, 6.066], [8.543, 2.496, 7.289], [6.962, 6.324, 8.109], [1.515, 7.2, 6.223], [6.756, 0.891, 6.15], [4.861, 9.972, 9.264], [1.538, 6.577, 11.136], [10.114, 2.239, 10.819], [1.291, 10.48, 16.148], [9.312, 0.175, 5.988], [4.762, 1.581, 12.85], [5.685, 6.358, 12.177], [1.538, 3.201, 13.508], [3.102, 7.544, 6.436], [0.129, 1.202, 11.933], [4.855, 9.509, 12.965], [5.58, 9.749, 15.581], [6.278, 9.395, 9.855], [8.224, 3.698, 12.277], [1.51, 10.404, 10.171], [10.31, 1.687, 9.325], [6.329, 5.655, 9.464], [0.19, 4.971, 16.787], [1.259, 4.335, 6.027], [4.125, 8.691, 8.571], [1.768, 5.691, 9.805], [7.865, 5.227, 7.243], [2.407, 1.551, 6.303], [8.737, 7.739, 12.768], [9.68, 8.322, 11.624], [0.943, 5.465, 8.45], [9.067, 4.085, 7.322], [7.763, 9.16, 9.284], [0.86, 2.633, 19.541], [0.387, 9.993, 7.853], [4.886, 8.822, 14.404], [8.232, 6.883, 15.818], [1.448, 0.438, 5.607], [7.735, 5.073, 11.524], [1.598, 8.164, 18.305], [7.754, 7.709, 8.542], [0.502, 3.571, 11.057], [8.077, 10.421, 8.308], [6.135, 5.283, 11.026], [0.645, 4.115, 12.582], [0.643, 8.482, 5.67], [5.111, 9.277, 6.231], [0.287, 9.986, 6.23], [4.492, 8.036, 7.114], [2.027, 2.975, 5.57], [0.948, 0.635, 8.854], [1.867, 4.512, 7.53], [8.563, 2.563, 11.182], [8.504, 9.727, 22.148], [9.266, 7.906, 18.114], [4.624, 9.72, 23.634], [6.199, 6.304, 19.585], [10.192, 0.958, 19.566], [6.794, 4.457, 18.019], [3.719, 1.1, 18.135], [2.493, 7.422, 16.447], [6.047, 7.641, 14.543], [4.867, 7.842, 19.406], [0.67, 0.965, 23.245], [4.622, 0.938, 16.331], [7.389, 0.978, 21.865], [1.209, 0.436, 17.806], [2.898, 10.392, 15.9], [5.921, 0.973, 23.258], [7.761, 6.257, 18.259], [3.262, 6.211, 22.154], [8.821, 6.138, 19.99], [1.815, 9.713, 23.672], [3.746, 6.175, 20.008], [4.624, 6.214, 23.636], [2.651, 2.759, 16.133], [1.816, 6.21, 23.673], [0.716, 8.951, 15.942], [7.069, 6.226, 23.686], [1.819, 2.712, 23.672], [9.367, 4.878, 17.805], [4.674, 4.47, 21.67], [0.672, 7.963, 23.249], [4.67, 0.968, 21.673], [0.671, 4.463, 23.248], [2.508, 2.876, 18.268], [6.077, 2.614, 19.749], [4.627, 2.722, 23.627], [4.032, 4.176, 17.815], [7.48, 2.618, 18.368], [0.06, 7.87, 19.682], [3.084, 5.661, 15.729], [5.028, 0.837, 19.636], [0.898, 6.148, 20.036], [10.386, 4.547, 19.646], [9.917, 0.977, 21.661], [3.545, 2.852, 20.027], [9.921, 7.972, 21.665], [4.674, 7.962, 21.676], [9.874, 9.726, 23.619], [5.92, 4.473, 23.26], [8.507, 6.226, 22.154], [0.425, 6.522, 16.332], [7.392, 7.974, 21.868], [7.07, 2.724, 23.68], [7.066, 9.724, 23.678], [8.788, 9.791, 19.98], [4.996, 4.57, 19.534], [4.452, 4.279, 14.054], [2.143, 0.963, 21.857], [9.875, 6.221, 23.627], [8.792, 2.818, 19.924], [8.505, 2.727, 22.15], [3.26, 9.714, 22.155], [4.002, 7.867, 17.632], [7.732, 9.764, 18.264], [3.545, 9.694, 19.934], [9.918, 4.475, 21.664], [2.147, 7.962, 21.864], [7.392, 4.48, 21.87], [2.143, 4.462, 21.859], [0.832, 9.818, 20.059], [9.877, 2.723, 23.621], [5.923, 7.97, 23.263], [3.26, 2.714, 22.15], [1.178, 2.672, 15.099], [1.417, 5.549, 12.483], [6.322, 0.878, 17.812], [6.088, 9.612, 19.621], [9.687, 7.996, 16.325], [6.999, 8.281, 15.939], [3.99, 4.034, 15.828], [5.331, 3.21, 12.95], [0.048, 3.863, 15.686], [8.861, 1.048, 18.048], [5.254, 2.688, 15.933], [8.355, 9.374, 16.277], [1.286, 4.535, 17.934], [3.49, 8.042, 14.688], [2.13, 9.745, 18.86], [2.537, 0.191, 12.583], [0.343, 9.222, 12.318], [7.544, 6.293, 13.567], [3.635, 6.195, 13.3], [6.643, 7.972, 17.692]]}, "structure_after_r2SCAN": {"cell_angstrom": [10.5, 10.5, 29.0], "elements": "Si O O O O Si O Si O O O O O O O O Si O O O O Si Si O Si Si Si Si O O O O O O O O O Si O O O Si Si O O O Si O Si Si Si Si O O Si O O O O O O O Si Si O O Si Si O Si O O Hf O O O Hf O O Hf O Hf Hf Hf O O O Hf Hf Hf O O O O O O O O O O O Hf O Hf Hf O O O Hf Hf O Hf O Hf O O O O O Hf Hf O O O O O Hf O O O O Hf Hf O Hf O O O O O O O Hf Hf Al O O O Al Al Al Al O O O O O O Al O O Y Y O", "tags": "11111001100110100000000001110111011111111100100110011011011010110000000121211111112121121212121212212222112111111121222221222111221221112222122211111111111111111111", "positions_angstrom": [[1.158, 10.502, 11.767], [5.332, 3.947, 11.282], [0.551, 1.246, 15.19], [2.757, 7.487, 11.564], [4.195, 0.194, 10.55], [8.188, 0.898, 6.962], [1.486, 5.811, 5.314], [4.109, 0.337, 12.159], [0.014, 7.222, 10.844], [5.612, 6.841, 7.31], [10.018, 4.666, 8.573], [7.09, 3.488, 13.338], [9.583, 4.295, 12.998], [2.063, 1.444, 7.934], [8.819, 9.178, 10.501], [3.98, 1.221, 5.985], [5.26, 0.381, 6.556], [0.76, 6.857, 7.629], [5.217, 0.581, 8.156], [10.128, 4.132, 6.066], [8.543, 2.496, 7.289], [6.962, 6.324, 8.109], [1.515, 7.2, 6.223], [6.756, 0.891, 6.15], [4.861, 9.972, 9.264], [1.505, 6.652, 11.091], [10.107, 2.258, 10.79], [1.339, 10.651, 16.009], [9.312, 0.175, 5.988], [4.725, 1.642, 12.859], [5.679, 6.387, 12.113], [1.602, 3.258, 13.374], [3.102, 7.544, 6.436], [0.125, 1.237, 11.919], [4.903, 9.576, 12.854], [5.636, 9.874, 15.452], [6.266, 9.39, 9.862], [8.234, 3.738, 12.24], [1.495, 10.398, 10.172], [10.295, 1.676, 9.309], [6.322, 5.646, 9.436], [0.259, 5.153, 16.618], [1.259, 4.335, 6.027], [4.125, 8.691, 8.571], [1.763, 5.727, 9.798], [7.865, 5.227, 7.243], [2.407, 1.551, 6.303], [8.735, 7.751, 12.783], [9.654, 8.359, 11.625], [0.943, 5.465, 8.45], [9.067, 4.085, 7.322], [7.75, 9.165, 9.279], [0.998, 2.834, 19.4], [0.387, 9.993, 7.853], [4.918, 8.932, 14.308], [8.238, 7.004, 15.773], [1.448, 0.438, 5.607], [7.744, 5.117, 11.492], [1.696, 8.394, 18.14], [7.754, 7.709, 8.542], [0.5, 3.595, 10.981], [8.077, 10.421, 8.308], [6.144, 5.292, 10.99], [0.663, 4.168, 12.489], [0.643, 8.482, 5.67], [5.111, 9.277, 6.231], [0.287, 9.986, 6.23], [4.492, 8.036, 7.114], [2.027, 2.975, 5.57], [0.948, 0.635, 8.854], [1.867, 4.512, 7.53], [8.559, 2.595, 11.152], [8.682, 9.931, 21.976], [9.354, 8.119, 17.948], [4.802, 9.924, 23.462], [6.334, 6.494, 19.424], [10.336, 1.153, 19.391], [6.873, 4.65, 17.844], [3.794, 1.272, 17.972], [2.545, 7.598, 16.324], [6.037, 7.72, 14.476], [5.017, 8.051, 19.22], [0.848, 1.17, 23.073], [4.694, 1.101, 16.159], [7.567, 1.182, 21.693], [1.281, 0.614, 17.664], [2.948, 10.578, 15.757], [6.099, 1.177, 23.087], [7.864, 6.448, 18.08], [3.44, 6.415, 21.982], [8.956, 6.339, 19.813], [1.993, 9.917, 23.5], [3.894, 6.381, 19.837], [4.802, 6.419, 23.464], [2.671, 2.942, 16.013], [1.994, 6.414, 23.501], [0.761, 9.128, 15.8], [7.247, 6.431, 23.514], [1.997, 2.916, 23.5], [9.444, 5.04, 17.637], [4.852, 4.674, 21.499], [0.85, 8.168, 23.078], [4.848, 1.172, 21.501], [0.849, 4.667, 23.076], [2.615, 3.064, 18.125], [6.232, 2.813, 19.594], [4.805, 2.926, 23.456], [4.119, 4.37, 17.652], [7.604, 2.825, 18.205], [0.17, 8.091, 19.506], [3.113, 5.831, 15.601], [5.152, 1.056, 19.451], [1.017, 6.364, 19.826], [10.505, 4.758, 19.473], [10.095, 1.182, 21.489], [3.706, 3.034, 19.857], [10.099, 8.176, 21.494], [4.852, 8.167, 21.504], [10.052, 9.931, 23.447], [6.098, 4.677, 23.089], [8.685, 6.43, 21.982], [0.464, 6.708, 16.18], [7.57, 8.179, 21.696], [7.248, 2.928, 23.509], [7.244, 9.928, 23.506], [8.958, 9.966, 19.798], [5.129, 4.774, 19.354], [4.449, 4.417, 13.934], [2.321, 1.167, 21.685], [10.053, 6.425, 23.455], [8.933, 3.022, 19.756], [8.683, 2.931, 21.978], [3.438, 9.918, 21.983], [4.091, 8.041, 17.47], [7.848, 9.97, 18.096], [3.696, 9.882, 19.759], [10.096, 4.679, 21.493], [2.325, 8.166, 21.692], [7.57, 4.684, 21.698], [2.321, 4.667, 21.687], [0.995, 10.032, 19.926], [10.055, 2.927, 23.449], [6.101, 8.174, 23.091], [3.438, 2.919, 21.978], [1.213, 2.816, 14.975], [1.401, 5.62, 12.425], [6.412, 1.095, 17.629], [6.239, 9.846, 19.463], [9.73, 8.172, 16.155], [7.018, 8.435, 15.818], [4.007, 4.206, 15.694], [5.334, 3.268, 12.921], [0.119, 4.067, 15.498], [8.968, 1.238, 17.89], [5.269, 2.855, 15.759], [8.397, 9.517, 16.091], [1.362, 4.714, 17.752], [3.496, 8.21, 14.572], [2.267, 9.956, 18.708], [2.534, 0.217, 12.562], [0.315, 9.256, 12.329], [7.514, 6.306, 13.545], [3.644, 6.336, 13.2], [6.701, 8.177, 17.583]]}, "run_times": ["melt and quench of 2 cells with the learned potential PET-MAD, 64 runs (164 atoms): 2,008 to 5,995 s each on 4 vCPUs (AMD EPYC, Intel Xeon).", "r²SCAN relaxation, 128 runs (164 atoms): 88 to 833 s each on 16 vCPUs (AMD EPYC, Intel Xeon).", "HSE06 single point, 4 runs (164 atoms): 411 to 614 s each on 16 vCPUs (AMD EPYC)."]}